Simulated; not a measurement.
{"formula": "TaIrSn", "space_group": "F-43m", "property": "refractive index and optical absorption", "method": {"name": "r²SCAN by independent particles, moved to HSE06's gap, without excitons, local fields, phonons or spin–orbit coupling", "program": "dft", "known_error": "In our tests on 54 crystals with direct gaps over 1.2 eV, it missed the refractive index measured below the gap by 3% on average, while Abbe numbers were about a quarter too high, and absorption near the edge was often only half the measured."}, "notes": ["The onsets share the error of HSE06's gap. In our tests on nine compounds of Pd, Pt or Ir without moments, none an oxide, fluoride or chloride, HSE06 missed the measured gap by 0.3 eV on average, either way.", "The remaining notes are on the crystal's structure and ground state.", "In an intermetallic compound, boride, carbide or silicide of a transition metal, the gap in r²SCAN can be too wide as well as too narrow."], "caution": "Some of these results are doubtful; see the notes after them.", "structure": {"cell": {"a": 6.194}, "sites": [["Ta", "4a", 0, 0, 0], ["Ir", "4c", 0.25, 0.25, 0.25], ["Sn", "4b", 0.5, 0.5, 0.5]], "relaxed_in": "r²SCAN", "starting_structure": "a calculated one from the Alexandria database"}, "values": {"refractive_index_at_long_wavelengths": 3.91, "electronic_permittivity": 15.3, "refractive_index_at_589_nm": 4.71, "abbe_number": null, "onset_of_direct_absorption_at_1_per_μm_eV": 2.34, "onset_above_band_gap_eV": 0.73, "onset_of_direct_absorption_at_10_per_μm_eV": 2.56, "direct_absorption_at_589_nm_per_μm": 0, "efficiency_of_an_ideal_solar_cell_0.5_μm_thick_by_direct_absorption_percent": 9.8}, "ground_state": {"method": "r²SCAN", "program": "dft", "energy_above_hull_meV_per_atom": 0, "magnetic_order": "none"}, "notes_on_the_results": {"notes": ["Every transition is moved up by 0.47 eV, which makes the least direct gap 2.33 eV, as in HSE06. The band gap in HSE06 is 1.60 eV, and without phonons nothing is absorbed between the two.", "The transition across r²SCAN's least direct gap, at X, is allowed: its Kane energy 2|p|²/m is 3.57 eV, as a mean over polarisations. That is summed over the 2 transitions within about 0.03 eV of the lowest.", "Up to 9 eV, the mean ε₂, smoothed by 0.1 eV, has peaks of 34 at 3.0 eV, 19 at 5.6 eV and 18 at 6.3 eV.", "The index rises by 1.2152 from 656 to 486 nm, for an Abbe number of 3.1, which doesn't count, since the crystal absorbs at or near those wavelengths.", "Sunlight (AM1.5G) offers 25.3 mA/cm² above the band gap of 1.60 eV, of which a film 500 nm thick on a mirror, with no reflection at its front, absorbs 8.3 by direct transitions. With only the radiative loss of a perfect absorber with that gap, a film's efficiency would be 9.8%. With so indirect a gap a real film also absorbs with a phonon's help, as silicon does, and could be far more efficient.", "Spin–orbit coupling, which is left out, narrows the band gap by 0.06 eV, but hardly changes the least direct one."]}, "run_times": {"this_property": ["HSE06 single point with band energies (3 atoms, 6×6×6 k-mesh, bands at 1 k-point): 8 s on 16 vCPUs (AMD EPYC).", "r²SCAN single point with independent-particle optics (3 atoms, 7×7×7 k-mesh, 45 bands, k·p interpolation between the k-points): 20 s on 4 vCPUs (AMD EPYC).", "r²SCAN single point with independent-particle optics (3 atoms, 7×7×7 k-mesh, 1 k-point for the optics, 16 empty bands): 6 s on 4 vCPUs (AMD EPYC).", "Together these used 3.9 vCPU-minutes."]}}